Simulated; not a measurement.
{"formula": "La2Pd2O5", "space_group": "P4_2/m", "property": "Seebeck coefficient against doping and temperature", "of": {"carriers": "electrons"}, "method": {"name": "Boltzmann equation at a constant relaxation time, on r²SCAN's bands with spin–orbit coupling", "program": "The DFT code and BoltzTraP2 26.3.1"}, "notes": ["BoltzTraP2 interpolated the bands from 73 k-points that symmetry leaves distinct, and misses further points near the edges by about 1 meV.", "Each mass is that of one parabolic band with as many electrons and the same conductivity or Seebeck coefficient.", "The values without an axis are for grains of all orientations side by side.", "While one sign of carrier conducts, the coefficient depends on how the relaxation time changes with energy, and not on its length. The second set of values has scattering in proportion to the density of states, which in doped crystals missed measurements by more, nearly always falling short, and sometimes had the wrong sign.", "The highest power factor is sought among the dopings of 10¹⁷ to 10²¹ per cm³ that give the coefficient the carriers' own sign, and leave the Fermi level within 0.5 eV of the gap.", "Doping only moves the Fermi level in the static crystal's bands, which is crude at 10²¹ per cm³. Phonon drag and polarons are left out, and whether the crystal can be so doped or so heated isn't calculated.", "The remaining notes are on the crystal's structure and ground state.", "In our tests on compounds of Rh, Ir, Pd, Pt or Au with oxygen or a halogen, the gap in r²SCAN was typically 30 to 50% narrower than HSE06's, which may itself be too wide."], "caution": "Some of these results are doubtful; see the notes after them.", "structure": {"cell": {"a": 6.711, "c": 5.625}, "sites": [["La", "4j", 0.1078, 0.2632, 0], ["Pd", "4j", 0.4052, 0.6898, 0], ["O", "2e", 0, 0, 0.25], ["O", "8k", 0.2018, 0.5944, 0.2423]], "relaxed_in": "r²SCAN", "starting_structure": "a measured one from the Crystallography Open Database"}, "values": {"net_doping_per_cm3": [1e+18, 1e+19, 1e+20, 1e+21], "seebeck_coefficient_microvolt_per_K": {"300 K": [-538, -341, -161, -59], "600 K": [-644, -446, -255, -105], "900 K": [-702, -507, -312, -136]}, "seebeck_coefficient_with_scattering_by_density_of_states_microvolt_per_K": {"300 K": [-476, -281, -106, 3], "600 K": [-568, -370, -179, -27], "900 K": [-626, -429, -234, -63]}, "seebeck_coefficient_by_axis_microvolt_per_K": {"a": {"300 K": [-532, -335, -153, -36], "600 K": [-624, -427, -234, -78], "900 K": [-679, -483, -288, -113]}, "c": {"300 K": [-545, -348, -169, -76], "600 K": [-662, -464, -274, -122], "900 K": [-721, -526, -331, -151]}}, "conductivity_over_relaxation_time_1e18_per_ohm_m_s": {"300 K": [0.019, 0.18, 1.7, 12], "600 K": [0.015, 0.15, 1.4, 11], "900 K": [0.012, 0.12, 1.1, 8.9]}, "conductivity_over_relaxation_time_by_axis_1e18_per_ohm_m_s": {"a": {"300 K": [0.015, 0.15, 1.4, 7.5], "600 K": [0.011, 0.11, 1.0, 6.3], "900 K": [0.0078, 0.077, 0.73, 5.1]}, "c": {"300 K": [0.026, 0.26, 2.5, 21], "600 K": [0.023, 0.23, 2.2, 19], "900 K": [0.02, 0.19, 1.9, 17]}}, "undoped_seebeck_coefficient_microvolt_per_K": {"900 K": -638}, "undoped_seebeck_coefficient_with_scattering_by_density_of_states_microvolt_per_K": {"900 K": -790}, "undoped_seebeck_coefficient_by_axis_microvolt_per_K": {"a": {"900 K": -638}, "c": {"900 K": -637}}, "undoped_conductivity_over_relaxation_time_1e18_per_ohm_m_s": {"900 K": 0.0012}, "undoped_conductivity_over_relaxation_time_by_axis_1e18_per_ohm_m_s": {"a": {"900 K": 0.0008}, "c": {"900 K": 0.0021}}, "undoped_carriers_of_each_sign_per_cm3": {"900 K": 9e+16}, "fermi_level_above_the_conduction_band_bottom_eV": {"300 K": [-0.1, -0.04, 0.04, 0.19], "600 K": [-0.26, -0.14, -0.01, 0.17], "900 K": [-0.45, -0.27, -0.09, 0.13]}, "conductivity_mass_in_electron_masses": {"300 K": [1.5, 1.5, 1.6, 2.3], "600 K": [1.9, 1.9, 2.0, 2.6], "900 K": [2.4, 2.4, 2.5, 3.2]}, "seebeck_mass_in_electron_masses": {"300 K": [1.4, 1.4, 1.5, 2.0], "600 K": [1.6, 1.6, 1.6, 1.9], "900 K": [1.7, 1.7, 1.7, 1.8]}, "highest_power_factor_over_relaxation_time_1e10_W_per_m_K2_s": {"300 K": 4.6, "600 K": 13, "900 K": 17}, "doping_at_that_power_factor_per_cm3": {"300 K": 1e+20, "600 K": 5e+20, "900 K": 6e+20}, "seebeck_coefficient_at_that_power_factor_microvolt_per_K": {"300 K": -136, "600 K": -140, "900 K": -169}, "gap_of_these_bands_eV": 1.45}, "ground_state": {"method": "r²SCAN", "program": "dft", "energy_above_hull_meV_per_atom": 0, "magnetic_order": "none"}, "notes_on_the_results": {"notes": ["The bands have a gap of 1.45 eV, against a gap of 1.47 eV without spin–orbit coupling. r²SCAN puts empty f bands too low and filled ones too high, so these results would be unreliable if the narrow f bands of La lay near a band edge, which this calculation doesn't tell.", "Within 0.3 eV of their bottom, the conduction bands have minima at Γ (one valley) and at R (2 valleys, 0.23 eV higher). Valleys with a barrier of under 15 meV between them count as one.", "The undoped values hang on the gap, and the coefficient above all on the assumption that electrons and holes have the same relaxation time. At 900 K they hold only for a perfect crystal, since a real one's defects can outnumber so few carriers. At 300 and 600 K the gap is too wide for the sums to give them."], "on_the_method": {"known_error": "In our only tests with gaps over 1 eV in r²SCAN, on three oxides and TiCoSb, whose gaps reach 2.2 eV, it fell short of all 14 measured coefficients, typically by a third."}}, "run_times": {"this_property": ["r²SCAN+SOC single point with band energies, 2 runs (18 atoms, 36 k-points): 24 s (bands at 28 k-points) and 47 s (bands at 81 k-points) on 16 vCPUs (AMD EPYC).", "BoltzTraP2, band interpolation and Boltzmann transport (18 atoms, 15 bands, 73 irreducible k-points): 4 s on 4 vCPUs (AMD EPYC).", "BoltzTraP2, band interpolation and search for valleys (18 atoms, 15 bands, 73 irreducible k-points): 3 s on 4 vCPUs (AMD EPYC).", "Together these used 19 vCPU-minutes."]}}